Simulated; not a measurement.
{"formula": "Mg2TiO4", "space_group": "Fd-3m", "property": "surface energy and band edges", "of": {"face": "(1 1 1)", "termination": "half a plane of Mg, with 4 O at 1.20 Å beneath it as cut"}, "method": {"name": "r²SCAN on a slab, with HSE06 for the band edges that are marked so", "program": "dft", "known_error": "In our tests on ten faces, ionisation energies were on average 0.4 eV off in HSE06 and 0.8 in r²SCAN, and up to 1.1 and 1.7 too low (MgO), and seven faces' affinities 0.3 and 0.4 eV off on average, and up to 0.9 and 1.2; the surface energy is untested."}, "notes": ["The band edges are the crystal's own, and leave out the face's states in the gap.", "The cut leaves half of one plane on each side, and a face that ends in a whole plane can have very different values.", "The cut breaks 29.6 Mg–O (2.08 Å) bonds per nm², for the two new faces together.", "The slab is bare and stoichiometric. A learned potential (PET-OMat) chose its cut and starting positions, from which r²SCAN relaxed it, with its middle held. A reconstruction may have been missed.", "The remaining notes are on the crystal's structure and ground state.", "In a wide-gap oxide of Ti, V, Nb, Ta, Mo or W, the gap in r²SCAN is typically 0 to 15% below the measured edge of absorption, by our tests."], "caution": "Some of these results are doubtful; see the notes after them.", "structure": {"origin_choice": 2, "cell": {"a": 8.378}, "sites": [["Mg", "16c", 0, 0, 0], ["Ti", "8b", 0.375, 0.375, 0.375], ["O", "32e", 0.2482, 0.2482, 0.2482]], "relaxed_in": "r²SCAN", "starting_structure": "a calculated one from the Open Quantum Materials Database", "slab": {"atoms": 140, "thickness_A": 24.2, "surface_cell": {"a": 5.92, "b": 10.26, "gamma": 90.0}}}, "values": {"surface_energy_J_per_m2": 2.15, "ionisation_energy_eV": 5.16, "electron_affinity_eV": 0.17, "ionisation_energy_hse06_eV": 5.91, "electron_affinity_hse06_eV": -0.39, "gap_at_face_eV": 3.74, "filled_surface_states_above_valence_top_eV": 0.21, "empty_surface_states_below_conduction_bottom_eV": 1.05, "tensile_surface_stress_averaged_over_directions_N_per_m": -3.7, "outer_atoms_move_out_from_slab_middle_A": {"Mg": {"least": -0.89, "greatest": -0.32}}}, "ground_state": {"method": "r²SCAN", "program": "dft", "energy_above_hull_meV_per_atom": 0, "magnetic_order": "none"}, "notes_on_the_results": {"notes": ["Relaxing moves Mg atoms by up to 1.2 Å, so the values are of a face that has rearranged, and may no longer end as it was cut.", "The lowest of the face's empty states lies only 1.21 eV under the vacuum level, and so may reach well outside the face."]}, "run_times": {"this_property": ["The learned potential PET-OMat, first guess at the structure, which DFT may not use (14 atoms): 10 s on 4 vCPUs (AMD EPYC).", "The learned potential PET-OMat, screening and relaxations of candidate slabs, 3 runs (at most 128 atoms): from 4.4 min (1 face) to 14 min (8 faces) on 16 vCPUs, summing to 22 min.", "r²SCAN relaxation in a fixed cell, 6 runs (cell with vacuum): from 13 s (42 atoms, 9 k-points, 4 steps) to 79 s (168 atoms, 3 k-points, 6 steps) on 16 vCPUs (AMD EPYC), summing to 4.2 min.", "r²SCAN single point, 4 runs: from 9 s (14 atoms, 96 k-points) to 47 s (42 atoms, 16 k-points, cell with vacuum) on 4 vCPUs (AMD EPYC), summing to 1.7 min.", "r²SCAN single point, 8 runs: from 14 s (28 atoms, 72 k-points) to 1.8 min (168 atoms, 8 k-points, cell with vacuum) on 16 vCPUs (AMD EPYC), summing to 5.8 min.", "r²SCAN single point with band energies, 3 runs (cell with vacuum): from 68 s (70 atoms, 16 k-points, bands at 28 k-points) to 4.8 min (168 atoms, 8 k-points, bands at 18 k-points) on 16 vCPUs (AMD EPYC), summing to 8.2 min.", "r²SCAN single point with band energies (14 atoms, 4×4×4 k-mesh, bands at 1 k-point): 5 s on 4 vCPUs (AMD EPYC).", "HSE06 single point with band energies (14 atoms, 4×4×4 k-mesh, bands at 1 k-point): 15 s on 16 vCPUs (AMD EPYC).", "HSE06 single point, 3 runs (cell with vacuum): from 46 s (42 atoms, 9 k-points) to 3.9 min (112 atoms, 3 k-points) on 16 vCPUs (AMD EPYC), summing to 7.3 min.", "Together these used 13 vCPU-hours.", "These runs were for 3 cuts of its faces together."]}}